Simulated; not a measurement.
{"formula": "TiNb5C6", "space_group": "C2/m", "property": "plasma frequency and Fermi velocity", "method": {"name": "r²SCAN", "program": "The DFT code and BoltzTraP2 26.3.1", "known_error": "In our tests on 28 metals, its plasma frequencies missed the measured ones by 13% in the median and were mostly too high, most of all in the magnets Fe and FeSn, at 1.7 and 2.6 times the measured."}, "notes": ["BoltzTraP2 interpolated the bands from 4069 irreducible k-points. The sums over the Fermi surface are at 300 K, without spin–orbit coupling. The plasma frequency is Drude's, unscreened. All electrons are taken to have one mean free path λ, which isn't calculated. Correlations that make electrons heavier are left out."], "structure": {"cell": {"a": 5.459, "b": 9.459, "c": 5.459, "beta": 109.46}, "sites": [["Ti", "2a", 0, 0, 0], ["Nb", "2d", 0, 0.5, 0.5], ["Nb", "4g", 0, 0.3334, 0], ["Nb", "4h", 0, 0.1652, 0.5], ["C", "4i", 0.2468, 0, 0.7533], ["C", "8j", 0.2473, 0.1646, 0.2481]], "relaxed_in": "r²SCAN", "starting_structure": "a calculated one from the Alexandria database"}, "values": {"plasma_frequency_eV": 6.2, "rms_fermi_velocity_1e5_m_per_s": 6.98, "resistivity_times_mean_free_path_1e-16_ohm_m2": 9.23, "lowest_plasma_frequency_eV": 5.81, "highest_plasma_frequency_eV": 6.4, "resistivity_times_mean_free_path_along_best_axis_1e-16_ohm_m2": 8.69, "resistivity_times_mean_free_path_along_worst_axis_1e-16_ohm_m2": 10.3}, "ground_state": {"method": "r²SCAN", "program": "dft", "energy_above_hull_meV_per_atom": 0, "magnetic_order": "none"}, "notes_on_the_results": {"notes": ["The plasma frequency is 6.40 eV along b, 6.38 at 32° from the normal to the bc plane and 5.81 at 32° from c, with a root mean square of 6.20.", "The resistivity times λ is 8.69 × 10⁻¹⁶ Ω m² at 33° from the normal to the bc plane, 8.86 along b and 10.3 at 33° from c, with a harmonic mean of 9.23."]}, "run_times": {"this_property": ["r²SCAN single point with band energies, 9 runs (12 atoms, 7×7×7 k-mesh): from 7 s (bands at 165 k-points) to 25 s (bands at 1,356 k-points) on 16 vCPUs (AMD EPYC), summing to 2.6 min.", "BoltzTraP2, band interpolation and Boltzmann transport, 3 runs (12 atoms, 6 bands): from 8 s (165 irreducible k-points) to 14 s (1,241 irreducible k-points) on 4 vCPUs (AMD EPYC), summing to 32 s.", "BoltzTraP2, band interpolation and Boltzmann transport (12 atoms, 6 bands, 4,069 irreducible k-points): 53 s on 32 vCPUs (AMD EPYC).", "Together these used 71 vCPU-minutes."]}}